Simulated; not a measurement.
{"formula": "Sr4Cu3Mn2O4S4", "space_group": "Ibam", "property": "a calculation that gave no result", "of": {"calculation": "the Raman spectrum"}, "method": {"name": "the Raman spectrum, for the crystal as relaxed in r²SCAN", "program": "dft"}, "notes": ["The remaining notes are on the crystal's structure and ground state.", "r²SCAN can give a metal moments that are too large, or that the real one lacks, and can choose the wrong order."], "caution": "The crystal's structure or ground state is in some doubt; see the notes after the results.", "structure": {"cell": {"a": 5.643, "b": 11.289, "c": 17.221}, "sites": [["Sr", "16k", 0.2435, 0.3763, 0.0999], ["Cu", "4a", 0, 0, 0.25], ["Cu", "8g", 0, 0.2553, 0.25], ["Mn", "8j", 0.2453, 0.1259, 0], ["O", "4c", 0, 0, 0], ["O", "4d", 0.5, 0, 0], ["O", "8j", 0.007, 0.7503, 0], ["S", "16k", 0.2419, 0.1271, 0.1718]], "relaxed_in": "r²SCAN", "starting_structure": "a calculated one from the Materials Project"}, "ground_state": {"method": "r²SCAN", "program": "dft", "energy_above_hull_meV_per_atom": 21, "magnetic_order": "antiferromagnetic", "kind_of_order_is_decided_in_this_method": false}, "notes_on_the_results": {"notes": ["It was stopped before it finished.", "The remaining notes are on the crystal's structure and ground state.", "The magnetic order is undecided, since the lowest states are too close to rank with confidence."]}, "run_times": {"this_calculation": ["r²SCAN finite-difference Γ-point phonons with their ground state, unfinished (68 atoms, 84 k-points, spin-polarised): 20 h on 16 vCPUs (Intel Xeon)."]}}